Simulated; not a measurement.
{"formula": "CsTe2Se", "space_group": "P-1", "property": "relaxed structure and formation energy", "method": {"name": "r²SCAN+rVV10", "program": "dft"}, "notes": ["DFT took every step of the relaxation. No distortion of lower symmetry was looked for, except any that an order of spins or orbitals brings, so the crystal may be unstable against one.", "The values with spin–orbit coupling rest on a further run, with no atom moved. All the others leave it out.", "The hull is built from a list of measured and predicted phases of these elements, in the same method. Most of those were relaxed by a learned potential and then loosely by DFT, which in a few left the potential's cell as it was.", "A label such as Te1 counts that element's sites, in the structure's order.", "The formation energy is relative to bcc Cs, trigonal Te and trigonal Se.", "Our list of phases has no other structure of this formula, so none was compared."], "caution": "Some of these results are doubtful; see the notes after them.", "values": {"formation_energy_eV_per_atom": -0.568, "energy_above_hull_meV_per_atom": 83, "cohesive_energy_eV_per_atom": 2.69, "band_gap_eV": 0.36, "gap_is_direct": false, "least_direct_gap_eV": 0.54, "density_g_per_cm3": 4.81, "volume_Å3_per_atom": 40.31, "magnetic_order": "none", "formation_energy_with_spin_orbit_eV_per_atom": -0.569, "band_gap_with_spin_orbit_eV": 0.31, "least_direct_gap_with_spin_orbit_eV": 0.48, "dimensions_of_bonding": 3, "is_polar": false, "nearest_neighbours_Å": {"Te–Se": 2.55, "Te–Te": 2.84, "Cs–Se": 3.66}, "neighbours": {"Cs": "3 Se (1 at 3.66, 1 at 3.85 and 1 at 4.14 Å) and 7 Te at 3.91 to 4.10 Å [1 more Te at 4.75 Å]", "Te1": "1 Se at 2.55 Å, 1 Te at 2.84 Å (Se–Te–Te 105°) and 3 Cs (1 at 3.93, 1 at 3.96 and 1 at 4.10 Å)", "Te2": "2 Te at 2.84 and 3.13 Å, 1 Se at 2.86 Å and 4 Cs at 3.91 to 4.00 Å", "Se": "2 Te at 2.55 and 2.86 Å (103° apart) and 3 Cs (1 at 3.66, 1 at 3.85 and 1 at 4.14 Å)"}, "lowest_mixture_of_other_formulas": [{"formula": "Cs2TeSe2", "space_group": "Cmc2_1", "share_of_atoms": 0.625, "formation_energy_eV_per_atom": -1.042, "structure_is_by_analogy": true}, {"formula": "Te", "share_of_atoms": 0.375}], "energy_above_that_mixture_meV_per_atom": 83}, "structure": {"cell": {"a": 6.746, "b": 7.52, "c": 7.833, "alpha": 84.43, "beta": 63.43, "gamma": 65.82}, "sites": [["Cs", "2i", 0.2414, 0.1909, 0.3275], ["Te", "2i", 0.08, 0.1989, 0.8986], ["Te", "2i", 0.3373, 0.6699, 0.1672], ["Se", "2i", 0.3187, 0.3923, 0.6899]], "relaxed_in": "r²SCAN+rVV10", "before_relaxation": {"source": "a calculated one from the Alexandria database", "space_group": "P-1", "cell": {"a": 7.06, "b": 7.703, "c": 7.912, "alpha": 84.95, "beta": 73.65, "gamma": 63.75}, "sites": [["Cs", "2i", 0.2504, 0.1931, 0.286], ["Te", "2i", 0.0587, 0.1684, 0.8438], ["Te", "2i", 0.3993, 0.6433, 0.1546], ["Se", "2i", 0.2697, 0.3684, 0.6953]]}}, "notes_on_the_results": {"notes": ["With a gap as narrow as this crystal's, r²SCAN+rVV10 can put the wrong valley lowest, as it does in Ge.", "The crystal's relaxation moved far from the starting structure.", "Started from a learned potential's guess instead, DFT relaxes the crystal into another form, which isn't clearly lower.", "No moments survive from a start with parallel spins.", "The band gap is indirect, from Γ to a point near k = (0, 0.38, 0.33). The least direct gap lies at a point near k = (0.01, −0.22, 0.28). Here k is in the reciprocal axes of the conventional cell.", "In r²SCAN+rVV10, a gap as narrow as this crystal's is often half the real one, or less."], "on_the_method": {"known_error": "On compounds with a large volume per atom in our tests, it missed measured formation enthalpies by 0.06 eV per atom and volumes by 1.7% on average. Its competing phases and elements may have used any of our builds. Put on one zero, their energies agreed within 0.13 meV per atom in nine of ten, but about one magnetic run in fifty ended in another state."}}, "run_times": {"relaxation_and_ground_state": ["The learned potential PET-MAD, first guess at the structure, which DFT may not use (8 atoms): 13 s on 4 vCPUs (Intel Xeon).", "r²SCAN+rVV10 single point, 5 runs (8 atoms): from 4 s (48 k-points, spin-polarised, light settings) to 15 s (120 k-points, spin-polarised, light settings) on 16 vCPUs, summing to 50 s.", "r²SCAN+rVV10 single point, 2 runs (8 atoms, 48 k-points): 16 s (light settings) and 19 s on 4 vCPUs (Intel Xeon).", "r²SCAN+rVV10 relaxation, 7 runs (8 atoms): from 3 s (36 k-points, 2 steps) to 1.8 min (120 k-points, 19 steps) on 16 vCPUs, summing to 4.6 min.", "r²SCAN+rVV10 single point with band energies, 3 runs (8 atoms, 80 k-points): from 4 s (bands at 45 k-points) to 26 s (bands at 246 k-points) on 16 vCPUs, summing to 44 s.", "r²SCAN+rVV10+SOC single point with band energies (8 atoms, 48 k-points, bands at 14 k-points): 8 s on 16 vCPUs (AMD EPYC).", "Together these used 1.7 vCPU-hours."]}}